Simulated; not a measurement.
{"formula": "C21H15FO", "space_group": "C2", "property": "relaxed structure and formation energy", "method": {"name": "r²SCAN+rVV10", "program": "dft", "known_error": "On molecular and organic crystals with hydrogen in our tests, none with a Hubbard U, it put 14 formation energies 0.1 eV per atom below their measured enthalpies, and made volumes 5% too small, on average. Its competing phases and elements may have used any of our builds. Put on one zero, their energies agreed within 0.13 meV per atom in nine of ten, but about one magnetic run in fifty ended in another state."}, "notes": ["The hull is built from a list of measured and predicted phases of these elements, in the same method. Most of those were relaxed by a learned potential and then loosely by DFT, which in a few left the potential's cell as it was.", "The formation energy leaves out zero-point energy, which matters with so much hydrogen.", "The cohesive energy is relative to free atoms, and not to free molecules.", "An organic compound can lie far above the hull and still keep, since its bonds change only over high barriers.", "The groups are judged by their atoms' distances, and leave out bonds to metals.", "A label such as C1 counts that element's sites, in the structure's order.", "The formation energy is relative to graphite, H₂ molecules, O₂ molecules and F₂ molecules.", "Our list of phases has no other structure of this formula, so none was compared.", "In a crystal of molecules, the gap in r²SCAN+rVV10 was typically 35 to 45% narrower than by G₀W₀ in our tests."], "structure": {"cell": {"a": 27.5, "b": 5.202, "c": 10.883, "beta": 109.72}, "sites": [["C", "4c", 0.0427, -0.0208, 0.2211], ["C", "4c", 0.0505, 0.3936, 0.6639], ["C", "4c", 0.0505, 0.4843, 0.784], ["C", "4c", 0.0569, 0.8938, 0.35], ["C", "4c", 0.0766, 0.1302, 0.1834], ["C", "4c", 0.0789, 0.7033, 0.8376], ["C", "4c", 0.0781, 0.5223, 0.5969], ["C", "4c", 0.1055, 0.9585, 0.4365], ["C", "4c", 0.1067, 0.8316, 0.7714], ["C", "4c", 0.1065, 0.744, 0.6494], ["C", "4c", 0.1245, 0.2067, 0.2683], ["C", "4c", 0.1324, 0.8913, 0.5744], ["C", "4c", 0.1379, 0.1176, 0.3946], ["C", "4c", 0.1806, 1, 0.6153], ["C", "4c", 0.1862, 0.1704, 0.5072], ["C", "4c", 0.1875, 0.4095, 0.0406], ["C", "4c", 0.1927, 0.6249, 0.1196], ["C", "4c", 0.2241, 0.9709, 0.7361], ["C", "4c", 0.2264, 0.2253, 0.0729], ["C", "4c", 0.2301, 0.7547, 0.8172], ["C", "4c", 0.2361, 0.6549, 0.23], ["H", "4c", 0.0056, 0.9297, 0.1502], ["H", "4c", 0.0285, 0.3855, 0.8355], ["H", "4c", 0.03, 0.777, 0.3794], ["H", "4c", 0.0289, 0.2215, 0.6224], ["H", "4c", 0.0792, 0.7745, 0.9316], ["H", "4c", 0.078, 0.4495, 0.5034], ["H", "4c", 0.1283, 1.0038, 0.8124], ["H", "4c", 0.1498, 0.3275, 0.2355], ["H", "4c", 0.1534, 0.3857, 0.955], ["H", "4c", 0.1629, 0.7714, 0.0961], ["H", "4c", 0.1859, 0.3729, 0.5369], ["H", "4c", 0.2007, 0.6063, 0.7929], ["H", "4c", 0.2229, 0.0568, 0.0122], ["H", "4c", 0.2389, 0.8245, 0.2896], ["H", "4c", 0.2497, 0.2904, 0.4861], ["O", "4c", 0.232, 0.1251, 0.4773], ["F", "4c", 0.0623, 0.2081, 0.0574]], "relaxed_in": "r²SCAN+rVV10", "before_relaxation": {"source": "a measured one from the Crystallography Open Database", "space_group": "C2", "cell": {"a": 27.769, "b": 5.426, "c": 11.013, "beta": 109.95}, "sites": [["C", "4c", 0.0435, 0, 0.2271], ["C", "4c", 0.0542, 0.4149, 0.666], ["C", "4c", 0.0537, 0.5049, 0.7833], ["C", "4c", 0.0577, 0.9134, 0.3532], ["C", "4c", 0.0771, 0.1393, 0.1905], ["C", "4c", 0.0801, 0.7164, 0.8335], ["C", "4c", 0.0809, 0.5392, 0.5994], ["C", "4c", 0.1064, 0.9689, 0.4378], ["C", "4c", 0.1069, 0.8424, 0.7677], ["C", "4c", 0.1076, 0.7547, 0.6488], ["C", "4c", 0.1252, 0.2037, 0.2724], ["C", "4c", 0.1336, 0.8971, 0.5748], ["C", "4c", 0.1391, 0.116, 0.3974], ["C", "4c", 0.1814, 0.9947, 0.6146], ["C", "4c", 0.1878, 0.1587, 0.5083], ["C", "4c", 0.1887, 0.3997, 0.0411], ["C", "4c", 0.1934, 0.6087, 0.1165], ["C", "4c", 0.225, 0.9632, 0.7364], ["C", "4c", 0.2265, 0.2227, 0.0763], ["C", "4c", 0.2307, 0.753, 0.8133], ["C", "4c", 0.236, 0.64, 0.2265], ["H", "4c", 0.0106, 0.9625, 0.1667], ["H", "4c", 0.0352, 0.4204, 0.8289], ["H", "4c", 0.0346, 0.8185, 0.3809], ["H", "4c", 0.0362, 0.2678, 0.6313], ["H", "4c", 0.08, 0.7769, 0.9143], ["H", "4c", 0.081, 0.4767, 0.5189], ["H", "4c", 0.1249, 0.9889, 0.8034], ["H", "4c", 0.1476, 0.3032, 0.2445], ["H", "4c", 0.1595, 0.3786, 0.9654], ["H", "4c", 0.1674, 0.731, 0.0927], ["H", "4c", 0.1893, 0.335, 0.5359], ["H", "4c", 0.205, 0.6292, 0.79], ["H", "4c", 0.2233, 0.0789, 0.0249], ["H", "4c", 0.2387, 0.7838, 0.2777], ["H", "4c", 0.2487, 0.2324, 0.477], ["O", "4c", 0.2326, 0.102, 0.4784], ["F", "4c", 0.0625, 0.2167, 0.0654]]}}, "values": {"formation_energy_eV_per_atom": -0.078, "energy_above_hull_meV_per_atom": 203, "cohesive_energy_eV_per_atom": 5.36, "band_gap_eV": 2.47, "gap_is_direct": false, "least_direct_gap_eV": 2.5, "density_g_per_cm3": 1.37, "volume_Å3_per_atom": 9.64, "magnetic_order": "none", "covalent_groups_of_non_metals_per_formula_unit": {"C21H15FO": 1}, "dimensions_of_bonding": 0, "is_polar": true, "nearest_neighbours_Å": {"H–O": 0.98, "C–H": 1.08, "C–F": 1.36, "C–C": 1.37}, "neighbours": {"C1, C2, C3, C4, C6, C7, C9, C11, C16, C17, C19, C20 and C21": "1 H at 1.08 to 1.09 Å and 2 C at 1.38 to 1.41 Å (C–C–C 116 to 121°)", "C5": "1 F at 1.36 Å and 2 C at 1.38 and 1.39 Å", "C8, C10, C12, C13 and C18": "3 C at 1.37 to 1.50 Å", "C14": "3 C (1 at 1.37, 1 at 1.46 and 1 at 1.52 Å)", "C15": "1 H at 1.10 Å, 1 O at 1.42 Å and 2 C at 1.50 and 1.52 Å", "H1, H2, H3, H4, H5, H6, H7, H8, H9, H10, H11, H12, H13 and H14": "1 C at 1.08 to 1.10 Å", "H15": "1 O at 0.98 Å, facing 1 O at 1.82 Å (O–H···O 163°)", "O": "1 H at 0.98 Å and 1 C at 1.42 Å", "F": "1 C at 1.36 Å"}, "lowest_mixture_of_other_formulas": [{"formula": "C", "share_of_atoms": 0.474}, {"formula": "CH4", "space_group": "I-43m", "share_of_atoms": 0.395, "formation_energy_eV_per_atom": -0.258, "structure_is_from": "the Materials Project"}, {"formula": "(H3O)F", "space_group": "Pnma", "share_of_atoms": 0.132, "formation_energy_eV_per_atom": -1.363, "structure_is_from": "the Materials Project"}], "energy_above_that_mixture_meV_per_atom": 203}, "measured": ["Measured at 173 K: a = 27.769 Å, b = 5.426 Å, c = 11.013 Å and β = 109.95° (Gu et al., The Journal of organic chemistry, 2020; COD 4037874). The relaxed volume is 6.0% smaller. In the measured cell, the relaxed fractional coordinates put every atom but H within 0.15 Å of its measured place, and every H within 0.35 Å. A measured place of H is often rough, above all where it was found with X-rays, which hardly see H and put it too near the atom that it is bonded to."], "notes_on_the_results": {"notes": ["DFT reaches this structure both by itself and after a learned potential has taken the relaxation's first steps. No distortion of lower symmetry was looked for, except any that an order of spins or orbitals brings, so the crystal may be unstable against one.", "Its volume ends 6% smaller than in the measured structure from which it began. The calculation leaves out thermal and zero-point expansion.", "The strongest bonds, judged by their lengths, form separate C₂₁H₁₅OF groups, and the shortest contact between those is H–O at 1.82 Å. Between atoms other than H it is O–O at 2.77 Å.", "No moments survive from a start with parallel spins.", "The band gap is indirect, from a point near k = (0, 0.4, 0.5) to the zone-boundary point k = (0, 0, 0.5). The least direct gap lies at the zone-boundary point k = (0, 0, 0.5). Here k is in the reciprocal axes of the conventional cell."]}, "run_times": {"relaxation_and_ground_state": ["The learned potential PET-MAD, first guess at the structure, which DFT may not use (76 atoms): 58 s on 4 vCPUs (AMD EPYC).", "r²SCAN+rVV10 single point, 2 runs (76 atoms, 15 k-points, spin-polarised): 29 to 42 s each on 16 vCPUs (Intel Xeon).", "r²SCAN+rVV10 relaxation, 3 runs (76 atoms): from 23 s (10 k-points, 14 steps) to 1.7 min (60 k-points, 2 steps) on 16 vCPUs, summing to 3.7 min.", "r²SCAN+rVV10 single point with band energies, 3 runs (76 atoms, 15 k-points): from 28 s (bands at 30 k-points) to 64 s (bands at 44 k-points) on 16 vCPUs (Intel Xeon), summing to 2.1 min.", "Together these used 1.9 vCPU-hours."]}}